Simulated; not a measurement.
{"material": "amorphous Sb₅₈Te₄₂", "family": "selector and phase-change alloys", "design": {"base": "Te", "second": "Sb", "second_percent": 58, "third": null, "third_percent": 0, "fourth": null, "fourth_percent": 0}, "nominal_atomic_percent": {"Sb": 58.0, "Te": 42.0}, "method": "One cell of this glass, which learned potentials quenched from the melt and DFT then relaxed. One cell's values scatter about the glass's. The melts were cooled under a load, which was chosen to bring six trial glasses near their measured densities. So fast a quench leaves more disorder than a real glass has, and the composition may really crystallise or unmix. The cells were relaxed in r²SCAN+rVV10 at one k-point, without spin, first by VASP and then more tightly by our DFT code, which moved this cell's atoms by up to 0.93 Å. The density, the neighbours, the spectrum and HSE06's levels are our DFT code's, of the cells as it left them. The moduli, the formation energy and any dielectric constant are VASP's, of the cells as VASP had left them. A cell counts as relaxed if no force is over 0.15 eV/Å. A learned potential proposes how the ions follow a strain or a field, and directions in which it slides are pinned. That can leave one cell's modulus a fifth too high. The moduli are Voigt's averages, an upper bound. Neighbours are counted within 0.4 Å of the sum of their covalent radii but not across four-membered rings, and their means are over the atoms. The mean bond length averages each kind of bond's median. The formation energy is from the elements' crystals and molecules, whose runs had their own cutoff and k-meshes, with no correction. The electrons' responses are plain r²SCAN's. The spectrum is our DFT code's, of independent electrons on a 2×2×2 mesh, with the empty bands raised by HSE06's shift. Tauc's line is fitted where α is 100,000 to 400,000 per cm. The index is at 1550 nm, from that spectrum alone. The index leaves out the defects' absorption, below the Tauc gap or under 0.25 eV in r²SCAN. A nearly gapless cell's index can be a fifth from the others'. In plain r²SCAN this cell's gap is 0.29 eV at Γ, but 0.11 eV on the spectrum's mesh, so a gap at Γ overstates its band gap.", "check_against_measurements": {"summary": "Against measurements on chalcogenide films and glasses, this method's mean error, and its root-mean-square error in a change, were: density 3% low and 4% (32 cases, and 1 with no value); Young's modulus 14% low and 20% (32 cases); index 7% high and 11% (18 cases); dielectric constant κ 4% high and 24% (8 cases, and 2 with no value); Tauc gap 22% low and 29% (27 cases). Over amorphous materials of all sorts, they were 1% high and 2% for 50 bond lengths, and 1% high and 13% for 53 coordination numbers. Between like materials the Tauc gap did no better than predicting no change. There were too few cases to judge dielectric constant κ. No formation energy or thermal conductivity was compared. The check didn't have our DFT code's relaxation, spectra and levels, so the errors with those are untested.", "properties": {"density": {"bar": "met", "least_change_taken_as_resolved": "10%"}, "Young's modulus": {"bar": "missed, with an error in a change of 20%, against a bar of 13% and 44% for predicting no change", "least_change_taken_as_resolved": "22%"}, "refractive index": {"bar": "missed, with an error in a change of 11%, against a bar of 3.5% and 22% for predicting no change", "least_change_taken_as_resolved": "13%"}, "mean bond length": {"bar": "missed, with an error in a change of 2.7% among films, against a bar of 2% and 22% for predicting no change", "least_change_taken_as_resolved": "4%"}, "mean coordination number": {"bar": "missed, with an error in a change of 13% (15% among films), against a bar of 10% and 69% for predicting no change", "least_change_taken_as_resolved": "17%"}}, "failed": {"Tauc gap, between like materials": "an error in a change of 29%, against a bar of 9% and 24% for predicting no change"}}, "atoms_in_the_cell": {"Sb": 58, "Te": 42}, "density_g_per_cm3": 6.029, "youngs_modulus_gpa": null, "mean_coordination": 2.72, "mean_bond_length_angstrom": 2.888, "formation_energy_ev_per_atom": 0.058, "refractive_index": 5.585, "tauc_gap_ev": 0.42, "bulk_modulus_gpa": null, "shear_modulus_gpa": null, "hse06_gap_between_levels_at_gamma_ev": 0.453, "failures": ["It gave no response to a field. As VASP had left it, its gap in r²SCAN is under 0.25 eV, which is too narrow for a finite field."], "structure_from_the_learned_potential": {"cubic_cell_side_angstrom": 14.854, "positions_angstrom": {"Sb": [[0.688, 4.318, 0.025], [6.355, 9.495, 13.938], [3.563, 3.763, 9.206], [14.409, 1.834, 10.266], [8.611, 12.757, 13.375], [8.302, 6.016, 4.013], [12.751, 7.861, 14.032], [2.26, 11.001, 13.383], [7.863, 11.175, 10.245], [2.874, 12.906, 3.781], [11.049, 3.967, 8.996], [0.253, 12.239, 0.262], [10.097, 3.789, 4.021], [12.463, 7.666, 3.018], [1.408, 5.837, 11.898], [4.115, 6.17, 12.864], [8.129, 6.459, 11.566], [3.91, 6.595, 1.037], [5.783, 12.308, 13.509], [5.457, 1.377, 8.611], [8.67, 14.02, 10.14], [8.407, 0.403, 2.782], [10.736, 13.44, 6.591], [13.282, 1.958, 5.959], [13.519, 4.591, 10.457], [0.38, 12.651, 9.605], [9.178, 12.694, 1.582], [9.72, 4.712, 13.288], [11.613, 13.694, 0.415], [5.123, 12.129, 10.621], [5.582, 2.92, 5.755], [13.621, 8.745, 7.077], [14.559, 5.819, 3.748], [7.0, 9.071, 2.978], [7.365, 8.807, 5.999], [7.326, 3.848, 14.687], [2.24, 6.43, 9.215], [12.637, 7.796, 11.101], [2.86, 1.079, 14.133], [6.14, 4.296, 3.228], [2.166, 11.563, 6.632], [8.145, 0.775, 13.655], [6.04, 14.844, 11.07], [7.044, 13.324, 4.601], [1.499, 2.411, 7.613], [4.78, 9.026, 7.243], [9.93, 7.438, 14.73], [12.505, 1.615, 12.554], [13.234, 13.996, 2.826], [1.068, 7.412, 5.831], [13.598, 11.714, 11.818], [4.589, 8.804, 11.729], [5.423, 3.578, 12.488], [14.267, 2.702, 2.053], [11.276, 0.453, 4.47], [8.059, 5.868, 6.877], [1.913, 1.665, 3.194], [12.853, 11.169, 3.432]], "Te": [[9.837, 11.726, 4.464], [0.824, 6.882, 1.295], [9.657, 9.457, 1.924], [10.501, 1.515, 0.375], [12.161, 4.61, 5.827], [10.218, 6.836, 9.667], [2.019, 2.883, 11.608], [7.054, 3.983, 10.237], [2.478, 3.63, 5.156], [3.086, 0.065, 7.908], [6.838, 6.598, 0.388], [0.761, 10.698, 2.559], [9.987, 2.54, 11.286], [2.969, 13.483, 0.959], [9.059, 9.23, 12.655], [11.264, 7.966, 5.553], [8.482, 2.969, 6.655], [2.873, 9.458, 4.796], [6.374, 8.293, 9.656], [6.255, 0.522, 0.913], [6.027, 11.69, 2.472], [3.767, 9.379, 0.785], [2.05, 13.482, 11.695], [0.019, 0.98, 14.615], [4.806, 0.243, 4.15], [5.242, 5.495, 7.134], [0.646, 8.965, 12.195], [8.78, 10.67, 7.568], [3.531, 3.314, 0.881], [11.711, 13.848, 11.502], [11.467, 5.263, 1.856], [12.123, 1.084, 8.374], [8.115, 14.574, 7.343], [11.816, 10.337, 10.179], [0.783, 14.506, 4.96], [12.898, 4.624, 13.478], [14.796, 5.403, 7.907], [4.51, 6.498, 3.907], [13.695, 11.451, 6.167], [12.461, 10.664, 14.736], [1.509, 10.088, 9.038], [4.971, 11.857, 7.189]]}}, "structure_relaxed_by_dft": {"cubic_cell_side_angstrom": 15.068, "positions_angstrom": {"Sb": [[0.787, 4.318, 0.103], [6.517, 9.618, 13.934], [3.614, 3.961, 9.319], [14.753, 1.913, 10.536], [9.463, 13.075, 14.36], [8.761, 6.011, 4.498], [12.888, 8.029, 14.105], [1.882, 11.235, 13.318], [7.711, 12.009, 10.807], [2.989, 13.031, 3.374], [11.384, 3.814, 9.17], [14.864, 12.179, 0.012], [10.079, 3.43, 4.662], [12.646, 7.717, 3.202], [1.481, 5.949, 12.097], [4.267, 6.41, 12.814], [8.343, 6.56, 11.545], [3.983, 6.782, 0.815], [6.334, 12.516, 13.31], [5.344, 1.585, 8.764], [8.481, 14.77, 10.437], [8.583, 0.291, 3.205], [11.025, 13.334, 7.113], [13.548, 1.676, 6.286], [13.813, 4.643, 10.587], [0.154, 13.0, 9.462], [9.898, 13.068, 2.106], [9.954, 4.974, 13.358], [11.836, 14.365, 0.343], [4.878, 12.608, 10.787], [5.526, 3.056, 5.617], [13.971, 8.802, 7.199], [14.884, 5.986, 3.751], [6.961, 9.25, 2.832], [6.947, 8.54, 5.709], [7.523, 4.035, 14.587], [2.249, 6.586, 9.403], [12.793, 7.945, 11.123], [2.925, 1.056, 14.379], [6.436, 4.705, 3.277], [2.314, 11.977, 6.621], [8.316, 0.675, 14.223], [5.656, 0.282, 11.282], [7.119, 13.321, 4.76], [1.551, 2.59, 7.693], [4.618, 9.189, 7.347], [10.165, 7.496, 0.029], [12.926, 1.762, 12.938], [13.537, 14.15, 3.053], [1.194, 7.544, 5.827], [13.345, 11.941, 11.413], [4.759, 9.056, 11.701], [5.563, 3.777, 12.484], [14.632, 2.93, 2.276], [11.548, 0.123, 4.903], [8.002, 5.838, 7.285], [2.118, 1.794, 3.099], [13.137, 11.291, 3.48]], "Te": [[9.775, 11.517, 5.119], [0.812, 6.937, 1.303], [9.749, 9.448, 2.126], [10.591, 1.819, 0.489], [12.454, 4.295, 5.972], [10.45, 6.682, 9.603], [2.061, 3.066, 11.894], [7.295, 3.739, 10.336], [2.684, 3.733, 5.128], [2.948, 0.192, 8.044], [6.939, 6.657, 0.448], [0.625, 10.75, 2.295], [10.389, 2.639, 11.644], [3.233, 13.489, 0.557], [9.148, 9.14, 12.731], [11.646, 7.851, 5.824], [8.575, 3.005, 7.075], [2.691, 9.752, 4.839], [6.486, 8.512, 9.544], [6.53, 0.525, 1.307], [6.213, 11.918, 2.45], [3.71, 9.585, 0.411], [1.446, 13.805, 11.833], [0.165, 1.013, 0.132], [4.744, 0.015, 4.359], [5.142, 5.433, 7.146], [0.425, 9.225, 11.882], [8.624, 10.205, 7.316], [3.843, 3.172, 0.933], [11.497, 14.112, 11.451], [11.414, 5.49, 2.058], [12.384, 0.824, 8.752], [8.483, 14.615, 7.56], [11.678, 10.236, 9.925], [0.839, 14.616, 4.674], [13.282, 4.511, 13.837], [15.031, 5.589, 8.109], [4.588, 6.766, 3.789], [13.943, 11.495, 6.17], [12.427, 10.755, 14.695], [1.542, 10.544, 8.986], [5.104, 11.939, 7.242]]}}, "structure_as_vasp_had_left_it": {"cubic_cell_side_angstrom": 15.059, "positions_angstrom": {"Sb": [[0.675, 4.298, 0.248], [6.476, 9.508, 13.992], [3.278, 3.658, 9.553], [14.643, 1.737, 10.49], [8.998, 12.816, 13.584], [8.579, 6.199, 4.414], [12.901, 7.939, 14.18], [2.14, 11.121, 13.392], [8.273, 11.93, 10.295], [2.68, 13.241, 3.754], [11.331, 3.775, 9.18], [0.043, 12.255, 0.011], [10.116, 3.746, 4.345], [12.526, 7.805, 3.154], [1.434, 5.967, 12.164], [4.23, 6.308, 12.941], [8.323, 6.429, 11.56], [3.913, 6.661, 1.028], [6.069, 12.388, 13.488], [5.399, 1.684, 8.783], [8.784, 14.795, 9.851], [8.326, 0.319, 2.825], [10.673, 13.576, 6.602], [13.366, 1.886, 6.116], [13.792, 4.497, 10.59], [0.422, 12.919, 9.534], [9.361, 12.943, 1.682], [9.885, 4.874, 13.432], [11.778, 13.95, 0.528], [5.436, 12.404, 10.648], [5.636, 3.13, 5.864], [13.834, 8.932, 7.184], [14.772, 6.073, 3.818], [7.009, 9.138, 3.078], [7.649, 8.94, 6.034], [7.427, 3.93, 14.647], [2.282, 6.424, 9.441], [12.876, 7.835, 11.222], [2.925, 1.02, 14.632], [6.383, 4.612, 3.343], [2.298, 11.771, 6.608], [8.347, 0.583, 13.816], [6.153, 0.11, 11.143], [6.866, 13.357, 4.442], [1.469, 2.301, 7.695], [5.012, 9.067, 7.27], [10.081, 7.515, 14.915], [12.88, 1.555, 12.974], [13.366, 14.253, 2.942], [1.111, 7.583, 5.927], [13.626, 11.913, 11.609], [4.705, 8.919, 11.766], [5.542, 3.728, 12.448], [14.507, 3.146, 2.557], [11.336, 0.513, 4.553], [8.175, 5.915, 7.261], [1.996, 1.993, 3.383], [12.962, 11.388, 3.461]], "Te": [[9.858, 11.895, 4.384], [0.81, 7.032, 1.417], [9.675, 9.496, 1.983], [10.613, 1.475, 0.415], [12.28, 4.529, 6.03], [10.535, 6.716, 9.748], [1.92, 2.956, 12.017], [7.396, 3.822, 10.353], [2.693, 3.862, 5.478], [3.2, 0.086, 8.069], [6.893, 6.521, 0.615], [0.613, 10.931, 2.438], [10.399, 2.499, 11.649], [2.975, 13.488, 0.871], [9.165, 9.228, 12.766], [11.47, 8.06, 5.747], [8.606, 3.044, 6.95], [2.712, 9.61, 4.79], [6.58, 8.645, 9.689], [6.385, 0.258, 0.792], [5.832, 11.611, 2.391], [3.747, 9.463, 0.536], [1.986, 13.624, 11.762], [0.162, 1.137, 0.355], [4.728, 0.201, 4.154], [5.377, 5.563, 7.378], [0.578, 9.145, 12.063], [9.114, 10.834, 7.742], [3.78, 3.232, 1.107], [11.664, 14.026, 11.548], [11.404, 5.447, 2.053], [12.338, 0.893, 8.583], [8.087, 14.818, 7.043], [11.896, 10.253, 10.16], [0.758, 14.932, 5.021], [13.226, 4.413, 13.873], [15.027, 5.49, 8.132], [4.486, 6.62, 3.902], [13.756, 11.635, 6.196], [12.599, 10.733, 14.646], [1.559, 10.334, 8.975], [5.096, 11.908, 7.107]]}}, "notes_on_the_results": {"why_null": "Values of youngs_modulus_gpa, bulk_modulus_gpa and shear_modulus_gpa that aren't known to be sound are left out."}, "run_times": ["melt and quench on a learned NEP in LAMMPS, and an anneal on PET-MAD-S 1.6, 6 runs (100 atoms): 1,549 to 1,706 s each on 4 vCPUs (AMD EPYC).", "r²SCAN+rVV10 relaxation in our DFT code, 6 runs (100 atoms): 66 to 270 s each on 8 vCPUs (AMD EPYC).", "r²SCAN optical spectrum and HSE06 levels in our DFT code, 6 runs (100 atoms): 136 to 208 s each on 16 vCPUs (AMD EPYC, Intel Xeon)."]}